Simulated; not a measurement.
{"formula": "AgZnGaSe3", "space_group": "Cm", "property": "barrier to an ion's migration", "of": {"ion": "Ag", "charge": 1, "mechanism": "interstitial", "path": "the easiest"}, "method": {"name": "HSE06 in a supercell, on paths from nudged elastic bands in the learned potential PET-MAD", "program": "The DFT code, with UPET 0.3.1 and ASE 3.30 for the paths", "known_error": "In our tests on 21 barriers of charged defects in insulators, nearly all of them vacancies, HSE06 missed the measured one by 0.16 eV on average and was too low in 17, where r²SCAN missed by 0.13 eV."}, "notes": ["The barrier is the least energy, above the lowest form of one isolated interstitial, at which the hops that were found join into an endless path. The energy to make the interstitial, its binding to other defects, and zero-point motion are left out.", "The supercell has 48 atoms and repeats every 9.9 Å, with the crystal's lattice held. The interstitial is made by adding Ag⁺, against a uniform background charge, so no polaron goes with it. The lattice is r²SCAN+rVV10's, and HSE06's own could give another barrier. Nothing is added to HSE06 for the dispersion forces that the ground state's method has. The potential has no notion of charge, so its own energies may be those of another charge.", "The potential's own figures, the hops' lengths and the size corrections come from structures that the learned potential PET-MAD relaxed and DFT didn't. The potential was trained on r²SCAN, and has no notion of charge.", "Each energy has its own size correction, for the strain between the defect and its periodic copies, which the potential finds in a cell of 288 atoms.", "HSE06 samples the supercell's whole zone with a mesh of 9 k-points.", "The search follows a limited number of forms and hops, and can miss a lower path.", "Fixed settings of the search for hops, unless a run says otherwise: BFGS relaxes the defect's forms to 0.015 eV/Å or for 150 steps, whichever comes first. Each hop is first relaxed halfway along, in up to 5 of the roomiest ways past the atoms in between. Only hops that may bear on a barrier, and a few more, get a band, by one of those ways. Another way gets one only if its middle lies below that band's top, so a lower way can be missed. A band starts with 5 to 9 images between its ends, and has springs of 1 eV/Å² and the improved tangent. FIRE moves it to 0.3 eV/Å or for 25 steps, and then, with its top image climbing and looser limits for the others, to 0.04 eV/Å or for 80 steps. A band that passes a resting place is split there. A top image that hasn't settled is then moved on its own, by BFGS. A hop is given up if its ends relax to other places, if over 0.12 eV/Å is left on its top image, or if an atom jumps over 2.2 Å between images. In a larger cell BFGS relaxes each form and saddle to 0.01 eV/Å or for 110 steps, with a saddle kept from moving along its unstable mode, or along its band if none is found. It counts as lost there if its fastest atom's distance to one of its 4 nearest neighbours changes by over 0.3 Å. Any band still running 120 minutes into the search is stopped, and so is any relaxation at 180 minutes.", "Fixed settings of the denser bands in PET-MAD: up to 12 hops that still have no saddle, and may decide the easiest path or the barrier that was asked for, get such bands from two starts, and keep the lower. Those have 7 to 35 images between their ends, whatever number the run has set, and springs of 5 eV/Å². FIRE moves them whole for up to 250 steps, and only then do their top images climb, by BFGS. They are given up 220 minutes into the search, and in this potential the search's other two limits on time are 180 minutes longer than usual.", "Fixed settings of DFT's correction of a hop: it takes up to 10 quasi-Newton steps, which start from the potential's force constants and move no atom over 0.2 Å. They end once the next is predicted to change the energy by under 0.02 eV, or 0.06 after the last that is allowed, and that change is added. A saddle whose first forces reach 0.15 eV/Å (rms) is also tested by a step off it, if any step is left. HSE06 takes its own such steps after the semilocal functional's, from that one's geometry and force constants wherever it has settled the cell.", "The remaining notes are on the crystal's structure and ground state.", "r²SCAN+rVV10 puts Cu's and Ag's filled d levels too high, so such a compound's gap is typically 0.6 to 1.1 eV too narrow, and can close."], "caution": "Some of these results are doubtful; see the notes after them.", "values": {"barrier_eV": 0.07, "path_crosses_the_crystal": "along b", "hops_calculated_in_DFT": [{"between": "form A and form B", "length_Å": 1.04, "saddle_above_the_lowest_form_eV": 0.03}, {"between": "form B and form B", "atoms_move_by_Å": [0.94, 0.94], "saddle_above_the_lowest_form_eV": 0.07}], "energy_above_the_lowest_form_eV": {"form A": 0.0, "form B": 0.01, "form C": 0.06}, "neighbours_of_the_ion_that_moves_farthest": {"at_the_limiting_saddle": "3 Se at 2.58 to 2.76 Å and 1 Zn at 3.10 Å", "nearest_other_atom_there": "Ag at 2.73 Å", "nearest_Se_there_had_they_not_moved": "2.52 to 2.70 Å"}, "size_correction_in_the_barrier_eV": 0.01, "by_the_learned_potential_alone": {"barrier_eV": 0.02, "energies_along_the_limiting_hop_without_size_correction_eV": [0.0, 0.01, 0.01, 0.01, 0.01, 0.01, 0.0], "limiting_hop_bows_by_Å": 0.0}}, "structure": {"cell": {"a": 13.524, "b": 3.984, "c": 5.9, "beta": 116.03}, "sites": [["Ag", "2a", 0, 0, 0], ["Zn", "2a", 0.3318, 0, 0.345], ["Ga", "2a", 0.6635, 0, 0.6589], ["Se", "2a", 0.1752, 0, 0.9169], ["Se", "2a", 0.4972, 0, 0.2873], ["Se", "2a", 0.8212, 0, 0.5713]], "relaxed_in": "r²SCAN+rVV10", "starting_structure": "a calculated one, made by putting other elements into a structure from the Materials Project or the Crystallography Open Database and relaxing it with the learned potential PET-OMat"}, "ground_state": {"method": "r²SCAN+rVV10", "program": "dft", "energy_above_hull_meV_per_atom": 21, "magnetic_order": "none"}, "notes_on_the_results": {"notes": ["As the potential relaxes it, without DFT, the interstitial can rest in several forms. Form A is at (0.99, 0.44, 0.80), with 1 Zn at 2.75 Å, 6 Se at 2.79 to 3.19 Å, 1 Ga at 2.89 Å and 2 Ag at 2.70 Å. Form B, which is as low, is a pair of Ag atoms 2.70 Å apart, in place of one on a site of Ag. Form C, which is 0.07 eV higher, is at (0.49, 0.50, 0.47), with 4 Se at 2.59 to 2.79 Å, 2 Zn at 2.83 Å, 2 Ga at 3.02 Å and 2 Ag at 2.81 to 2.90 Å. Form D, which is 0.20 eV higher, is at (0.85, 0.00, 0.10), with 2 Zn at 2.68 Å, 6 Se at 2.78 to 3.00 Å, 1 Ga at 2.84 Å and 1 Ag at 2.67 Å.", "As the potential relaxes it, form A has equivalent places 0.5 Å apart, which the search counts as one. No saddle was sought for the step between them, so if the path needs that step, the barrier may be higher.", "For comparison, r²SCAN+rVV10 by the DFT code puts the limiting saddle 0.02 eV above the same form of the interstitial, with the same correction for the cell's size, where HSE06 has 0.05. r²SCAN+rVV10's forces were already small for the interstitial and the saddle, which it left as the potential had relaxed them.", "On the interstitial as the potential had relaxed it, HSE06 found forces of 0.08 eV/Å (rms), and took 1 step, which moved atoms by up to 0.13 Å. On the saddle as the potential had relaxed it, HSE06 found forces of 0.09 eV/Å (rms), and took 1 step, which moved atoms by up to 0.10 Å.", "Of 40 candidate hops, the potential has a finished band for 29. The search dropped 7 of the 40 beforehand, for lying over about 5 eV halfway or for sliding to another resting place. With no correction for the cell's size, it has the limiting hop's top at 0.01 eV. The lowest hops that this calculation left to the potential are one from form A to form C, in which 2 atoms move together, by 2.87 and 2.10 Å, with its top at 0.15 eV; one from form B to form C, in which 3 atoms move, but not in step, by 3.03, 2.87 and 1.93 Å, at 0.15 eV; one from form B to form C, in which 3 atoms move together, by 2.87, 2.55 and 1.04 Å, at 0.16 eV. Those with no finished band include one from form A to form D, of 4.37 Å, whose roughly relaxed middle lies at 0.34 eV (though its saddle is probably over 0.41).", "HSE06's barrier was sought only for the easiest path. In the semilocal functional, the easiest path takes 0.02 eV, and joining hops into one network in all three directions takes 0.72 eV without a size correction, by a calculation that rests partly on structures which only the potential relaxed. As the potential relaxes it, the path of the 0.72 eV hop bows 2.9 Å, so there may be other ways between its ends, which weren't followed.", "In the supercell the potential has 0.01 eV for the saddle that limits its own easiest path, and on the same structures, with no atom moved, a second potential, PET-OMat, has 0.06 eV."]}, "run_times": {"this_property": ["HSE06 single point (6 atoms, 72 k-points): 15 s on 16 vCPUs (AMD EPYC).", "HSE06 single point, 10 runs (49 atoms, 9 k-points, charged cell): 87 s to 2.2 min each on 32 vCPUs (AMD EPYC), summing to 19 min.", "r²SCAN+rVV10 single point (6 atoms, 72 k-points): 11 s on 4 vCPUs (AMD EPYC).", "r²SCAN+rVV10 single point, 5 runs (49 atoms, 9 k-points, charged cell): 22 to 28 s each on 16 vCPUs (AMD EPYC), summing to 2.2 min.", "The learned potential PET-MAD, relaxations and nudged elastic bands for an interstitial's hops, then single points of the smaller cell in PET-OMat (49 atoms, at least 29 paths, minima and saddles relaxed again with 289 atoms): 53 min on 16 vCPUs (AMD EPYC).", "The learned potential PET-MAD, finite-difference Hessian to precondition DFT's steps, 5 runs (49 atoms): 25 to 45 s each on 4 vCPUs, summing to 2.8 min.", "Together these used 25 vCPU-hours."]}}